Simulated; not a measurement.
{"property": "XPS core-level shifts at a defect", "host": "silicon", "formula": "Si", "space_group": "Fd-3m", "defect": "Ge on a site of Si next to S on a site of Si", "symbol": "Ge_Si–S_Si(0)", "charge": 0, "series": ["Core-level shifts of Ge in silicon", "Core-level shifts of S in silicon", "Core-level shifts of the host's atoms around a guest on a site of Si next to S on a site of Si in silicon"], "method": "Every value is calculated by DFT, and not measured, in the plane-wave PAW program VASP 6.6.1. The cell has 216 sites, on a lattice from r²SCAN in our DFT code, with one mean-value k-point, a cutoff of 410 eV, a finer grid for the density than usual and the PAW files Ge_d_GW, S_GW and Si_GW. The start is the lowest state of this charge in an earlier search of many sites, shapes and spins, in r²SCAN and HSE06. Its relaxation is in the meta-GGA r²SCAN, as a closed shell. That state's bonds, charges and core levels are used to choose at most three atoms, within 5.5 Å of the defect. On that structure, r²SCAN, the screened hybrid HSE06 and the GGA PBEsol give each one's binding energy as the difference of two total energies (ΔSCF), without and with a whole core hole. Its electron leaves the cell, the valence electrons relax, and the atoms and the other core electrons are held. The hole has no spin, and there is no spin–orbit coupling. Such an energy holds a constant of the PAW file, so only its shift is given, from a reference in the same supercell. Our own code aligns each cell with the perfect one by its far atoms' core levels, and takes out the potential of a charged defect's images, as Kumagai and Oba's point charges (Phys. Rev. B 89, 195205) in the crystal's calculated static permittivity. The warm-ups start from neutral atoms' density, which in a charged cell draws a harmless warning from VASP's mixer (BRMIX).", "definitions": "A positive shift is to a higher binding energy. It's that between two peaks of one sample, with one Fermi level, in the limit of few defects. A defect that moves the Fermi level also moves all the peaks together, which isn't counted. A charged defect's own potential is counted, with no screening by free carriers or by a nearby defect of the other sign. The initial-state part is from the Kohn–Sham core level in the ground state, and the screening part is the rest, which is negative where the electrons screen the hole better than at the reference. The final state is the one that an SCF with a closed shell reached, and there are no satellites, widths or intensities. Few atoms lie beside a dilute defect, so a shift doesn't show that its peak could be seen. A small v is a vacancy.", "lab_check": "This method missed its lab check, whose mark was a mean miss of 25%. On 36 shifts of a host's atom with one or two known bonds changed, r²SCAN's mean miss was 0.63 eV, or 56% of the measured shifts' mean size (59% in HSE06 and 52% in PBEsol). Of the 34 that were measured at 0.3 eV or more, it gave 33 the right sign and 1 almost no shift, but it gave the smaller shift of Si–H in silicon the wrong sign. All are lines of O, C, Si, Ge or As, so no metal's line was checked, and none was measured at a lone defect in a bulk crystal. They are of the same bond at a surface, at an interface or in a film, where its strain, screening and charge differ. Our shift was too large in 13 of the 14 where our defect was charged (mostly O–H), and too small in 15 of the 22 where it was neutral. On 6 shifts between two forms of a guest, mostly in heavily doped or implanted samples, r²SCAN's mean miss was 2.55 eV (89%), with every sign right. Most of that miss is from two shifts in SiO₂ between forms of opposite charge, which it made about 2.5 times too large.", "known_error": "In our tests in r²SCAN, a cell about twice as large moved 35 shifts at 16 charged defects by a mean 0.02 eV (1.5% of their mean size) and at most 0.08, and 12 shifts at 6 neutral ones by a mean 0.04 eV (6%) and at most 0.15, at a deep defect in silicon. A cutoff of 600 eV with harder PAW files for the light elements moved 20 shifts by a mean 0.01 eV (0.7%). Like atoms' core levels in the perfect cells differ by up to 0.04 eV, and mostly by under 0.01, so a shift of under 0.1 eV means little. Searching 61 defects again, with three times the random moves, found a lower state at 7 of their 183 stable charges (4%).", "notes": ["With one k-point, atoms that should be alike beside a deep defect in silicon can differ in their places and shifts, and the most shifted of them is the one given. ", "In our tests on a few gas molecules, the frozen core of this PAW file for S made S 2p shifts about 6% larger than all-electron ΔSCF's in PySCF.", "In our tests on a few gas molecules, the frozen core of this PAW file for Si made Si 2p shifts about 10% larger than all-electron ΔSCF's in PySCF with bonds to F or Cl, and about 20% with bonds to O."], "lines": [{"line": "Ge 2p", "atom": "Ge1", "which": "the defect's own Ge", "neighbours_in_r²SCAN": "3 Si at 2.35 to 2.37 Å and 1 S at 2.77 Å", "against": "the line of Ge_Si(0) in the same crystal", "note": "With the hole the far atoms feel only part of the charge that they do of a hole in the perfect crystal (69% in r²SCAN, 72% in HSE06 and 67% in PBEsol). So some charge may have fallen towards that hole, or another final state may lie close by, and this shift is less sure.", "shift_eV": {"r²SCAN": -0.5, "HSE06": -0.58, "PBEsol": -0.32}, "agreement_between_methods": "The three methods agree on the sign. They span 0.26 eV, or 56% of their mean size.", "parts_in_r²SCAN_eV": {"initial_state": 0.15, "screening": -0.65}, "alignment_and_images_included_in_r²SCAN_eV": 0.02, "reference_sites_in_r²SCAN": [{"neighbours": "4 Si at 2.39 to 2.40 Å"}]}, {"line": "S 2p", "atom": "S2", "which": "the defect's own S", "neighbours_in_r²SCAN": "3 Si at 2.36 to 2.39 Å and 1 Ge at 2.77 Å", "against": "the line of S_Si(0) in the same crystal", "note": "With the hole the far atoms feel only part of the charge that they do of a hole in the perfect crystal (63% in r²SCAN, 69% in HSE06 and 62% in PBEsol). So some charge may have fallen towards that hole, or another final state may lie close by, and this shift is less sure. With the hole in the reference the far atoms feel only part of the charge that they do of a hole in the perfect crystal (62% in r²SCAN, 72% in HSE06 and 60% in PBEsol). So some charge may have fallen towards that hole, or another final state may lie close by, and this shift is less sure.", "shift_eV": {"r²SCAN": -0.09, "HSE06": -0.08, "PBEsol": -0.08}, "agreement_between_methods": "The three methods agree that it's within 0.1 eV of zero. They span 0.01 eV.", "parts_in_r²SCAN_eV": {"initial_state": -0.14, "screening": 0.05}, "alignment_and_images_included_in_r²SCAN_eV": -0.01, "reference_sites_in_r²SCAN": [{"neighbours": "4 Si at 2.39 to 2.49 Å"}]}, {"line": "Si 2p", "atom": "Si5", "which": "the Si whose bonds the defect changes most, or one of several such, which is on or near a site of its own, 2.4 Å from the nearest part of the defect", "neighbours_in_r²SCAN": "3 Si at 2.34 to 2.35 Å and 1 S at 2.36 Å", "against": "the line of Si in the perfect crystal", "note": "With the hole the far atoms feel only part of the charge that they do of a hole in the perfect crystal (72% in r²SCAN, 69% in HSE06 and 75% in PBEsol). So some charge may have fallen towards that hole, or another final state may lie close by, and this shift is less sure.", "shift_eV": {"r²SCAN": 0.45, "HSE06": 0.44, "PBEsol": 0.47}, "agreement_between_methods": "The three methods agree on the sign. They span 0.03 eV, or 7% of their mean size.", "parts_in_r²SCAN_eV": {"initial_state": 0.8, "screening": -0.35}, "alignment_and_images_included_in_r²SCAN_eV": 0.01, "reference_sites_in_r²SCAN": [{"neighbours": "4 Si at 2.36 Å"}]}], "structure_in_r²SCAN": {"shape": "One Ge lies on a 4-fold site of Si, with 3 Si at 2.35 to 2.37 Å and 1 S at 2.77 Å. One S lies on a 4-fold site of Si, with 3 Si at 2.36 to 2.39 Å and 1 Ge at 2.77 Å. Those two atoms are 2.77 Å apart.", "largest_force_eV_per_Å": 0.02, "triplet_above_the_closed_shell_at_this_structure_and_k_point_eV": 0.19, "nearest_and_most_shifted_atoms": {"columns": "atom, x, y and z (Å from the defect's middle), and initial-state shift (eV; Ge 2p, S 2p and Si 2p) from its own site in the perfect crystal, or for one of the defect's own atoms from its reference", "rows": ["Ge1 -0.793 0.815 0.794 +0.15", "S2 0.794 -0.814 -0.794 -0.14", "Si3 -2.059 2.052 -0.745 +0.08", "Si4 0.746 2.052 2.059 +0.08", "Si5 2.120 0.618 -2.120 +0.80", "Si6 -2.049 -0.747 2.049 +0.09", "Si7 2.160 -2.152 0.643 +0.70", "Si8 -0.643 -2.152 -2.160 +0.70", "Si9 -3.393 3.378 0.648 -0.02", "Si10 -0.648 3.378 3.394 -0.02", "Si11 -3.386 0.638 3.386 +0.01", "Si12 3.452 -0.765 -3.452 +0.10", "Si13 0.748 -3.475 -3.465 +0.06", "Si14 3.466 -3.475 -0.747 +0.06", "Si15 0.705 -3.433 1.984 +0.14", "Si16 -1.984 -3.434 -0.705 +0.14", "Si17 0.692 1.969 -3.415 +0.16", "Si18 3.416 1.969 -0.692 +0.16", "Si19 3.429 -0.713 1.988 +0.12"]}, "references": {"Ge_Si(0)": "One Ge lies on a 4-fold site of Si, with 4 Si at 2.39 to 2.40 Å.", "S_Si(0)": "One S lies on a 4-fold site of Si, with 4 Si at 2.39 to 2.49 Å."}, "primitive_cell_Å": ["0.0000 2.7221 -2.7221", "-2.7221 -2.7221 0.0000", "0.0000 2.7221 2.7221"], "supercell_matrix": [[-3, -6, -3], [-3, 0, 3], [-3, 0, -3]], "nearest_image_Å": 16.3}, "run_times": ["r²SCAN relaxation in VASP, with core levels and a triplet's single point, 3 runs (216 atoms): 1,030 to 1,814 s each on 16 vCPUs (AMD EPYC).", "r²SCAN relaxation of the perfect cell in VASP, with core levels (216 atoms): 643 s on 16 vCPUs (AMD EPYC).", "r²SCAN single point in VASP, and its Bader charges in critic2 (216 atoms): 1,472 s on 16 vCPUs (AMD EPYC).", "r²SCAN single points without a core hole and with each, in VASP, from a semilocal warm-up, 4 runs (216 atoms): 648 to 1,420 s each on 16 vCPUs (AMD EPYC, Intel Xeon).", "HSE06 single point without a core hole, in VASP, from a semilocal warm-up, 4 runs (216 atoms): 1,165 to 1,520 s each on 16 vCPUs (AMD EPYC, Intel Xeon).", "HSE06 single point with a core hole, in VASP, from a semilocal warm-up, 6 runs (216 atoms): 1,073 to 2,244 s each on 16 vCPUs (AMD EPYC, Intel Xeon).", "PBEsol single points without a core hole and with each, in VASP, from a semilocal warm-up, 4 runs (216 atoms): 422 to 1,240 s each on 16 vCPUs (AMD EPYC).", "PBEsol single point without a core hole, in VASP, from a semilocal warm-up (216 atoms): 143 s on 16 vCPUs (Intel Xeon)."]}